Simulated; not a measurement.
{"formula": "ZrPdAl", "space_group": "P-62m", "property": "relaxed structure and formation energy", "method": {"name": "r²SCAN", "program": "dft", "known_error": "On alloys and other crystals with few anions or none in our tests, it missed measured formation enthalpies by 0.05 eV per atom and volumes by 1.5% on average. Its competing phases and elements may have used one too. Put on one zero, their energies agreed within 0.13 meV per atom in nine of ten, but about one magnetic run in fifty ended in another state."}, "notes": ["A learned potential took the relaxation's first steps, and DFT finished it. No distortion of lower symmetry was looked for, except any that an order of spins or orbitals brings, so the crystal may be unstable against one.", "The hull is built from a list of measured and predicted phases of these elements, in the same method. Most of those were relaxed by a learned potential and then loosely by DFT, which in a few left the potential's cell as it was.", "In our tests the cohesive energies of 22 transition metals missed by 0.4 eV per atom on average, and a compound carries its elements' errors in proportion.", "The states at the Fermi level are averaged over about 0.1 eV.", "A label such as Pd1 counts that element's sites, in the structure's order."], "structure": {"cell": {"a": 7.175, "c": 3.572}, "sites": [["Zr", "3f", 0.4045, 0, 0], ["Pd", "1a", 0, 0, 0], ["Pd", "2d", "1/3", "2/3", 0.5], ["Al", "3g", 0.7443, 0, 0.5]], "relaxed_in": "r²SCAN", "before_relaxation": {"source": "a calculated one from the Alexandria database", "space_group": "P-62m", "cell": {"a": 7.226, "c": 3.575}, "sites": [["Zr", "3f", 0.4021, 0, 0], ["Pd", "1a", 0, 0, 0], ["Pd", "2d", "1/3", "2/3", 0.5], ["Al", "3g", 0.7418, 0, 0.5]]}}, "values": {"formation_energy_eV_per_atom": -0.798, "energy_above_hull_meV_per_atom": 0, "cohesive_energy_eV_per_atom": 5.26, "band_gap_eV": 0.0, "states_at_fermi_level_per_eV_per_atom": 0.3, "unenhanced_sommerfeld_coefficient_mJ_per_K2_per_mol_of_atoms": 0.72, "density_g_per_cm3": 7.03, "volume_Å3_per_atom": 17.7, "magnetic_order": "none", "dimensions_of_bonding": 3, "is_polar": false, "nearest_neighbours_Å": {"Pd–Al": 2.56, "Zr–Pd": 2.82}, "neighbours": {"Zr": "5 Pd (4 at 2.82 and 1 at 2.90 Å), 6 Al (2 at 3.02 and 4 at 3.11 Å) and 2 Zr at 3.57 Å", "Pd1": "6 Al at 2.56 Å and 3 Zr at 2.90 Å", "Pd2": "3 Al at 2.71 Å and 6 Zr at 2.82 Å", "Al": "4 Pd (2 at 2.56 and 2 at 2.71 Å) and 6 Zr (2 at 3.02 and 4 at 3.11 Å)"}, "shortest_distances_of_other_pairs_Å": {"Al–Al": 3.18, "Pd–Pd": 3.57}, "lowest_mixture_of_other_formulas": [{"formula": "Zr2PdAl3", "space_group": "R-3m", "share_of_atoms": 0.5, "formation_energy_eV_per_atom": -0.752, "structure_is_by_analogy": true}, {"formula": "Pd2ZrAl", "space_group": "P6_3/mmc", "share_of_atoms": 0.333, "formation_energy_eV_per_atom": -0.855, "structure_is_from": "OQMD"}, {"formula": "ZrPd", "space_group": "Cmcm", "share_of_atoms": 0.167, "formation_energy_eV_per_atom": -0.68, "structure_is_from": "the Materials Project"}], "energy_above_that_mixture_meV_per_atom": -24}, "notes_on_the_results": {"notes": ["The formation energy is relative to ω-Zr (lower in r²SCAN than its usual form), fcc Pd (ferromagnetic in r²SCAN, unlike the real metal; the moments lower it by about 10 meV per atom) and fcc Al.", "Another structure of this formula, one built by analogy with a form of ZrPtAl, in space group P-62c, lies 2 meV per atom below the crystal, which counts as a tie, and has nearly the same volume.", "The relaxed crystal is itself among the listed phases, one built by analogy with a form of ZrPtAl.", "No lower state came from starting with parallel or opposed spins."]}, "run_times": {"relaxation_and_ground_state": ["The learned potential PET-MAD, first guess at the structure, which DFT may not use (9 atoms): 10 s on 4 vCPUs (Intel Xeon).", "r²SCAN single point, 9 runs: from 10 s (9 atoms, 250 k-points, light settings) to 35 s (18 atoms, 5×5×5 k-mesh, spin-polarised, light settings) on 4 vCPUs (AMD EPYC), summing to 3.2 min.", "r²SCAN single point, 3 runs (18 atoms, 180 k-points, spin-polarised, light settings): 23 to 30 s each on 16 vCPUs (AMD EPYC), summing to 78 s.", "r²SCAN relaxation (9 atoms, 275 k-points, 6 steps): 23 s on 4 vCPUs (AMD EPYC).", "r²SCAN single point with band energies (9 atoms, 396 k-points, bands at 132 k-points): 14 s on 16 vCPUs (AMD EPYC).", "Together these used 40 vCPU-minutes."]}}